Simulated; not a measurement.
{"formula": "Ag2HgSnTeSe3", "space_group": "Cm", "property": "band gap", "method": {"name": "HSE06, without phonons or spin–orbit coupling, but for the values that name the coupling", "program": "dft", "known_error": "In our tests on 80 compounds of Cu or Ag, HSE06 missed the measured gap by 0.35 eV on average, and was usually too narrow."}, "notes": ["The change that spin–orbit coupling makes to the gap is from HSE06 made self-consistent with it.", "The remaining notes are on the crystal's structure and ground state.", "r²SCAN+rVV10 puts Cu's and Ag's filled d levels too high, so such a compound's gap is typically 0.6 to 1.1 eV too narrow, and can close."], "caution": "Some of these results are doubtful; see the notes after them.", "values": {"band_gap_eV": 0.28, "gap_type": "direct", "valence_top_at": "Γ", "conduction_bottom_at": "Γ", "least_direct_gap_eV": 0.28, "band_gap_with_spin_orbit_eV": 0.22, "least_direct_gap_with_spin_orbit_eV": 0.22}, "structure": {"cell": {"a": 8.707, "b": 8.533, "c": 7.527, "beta": 124.39}, "sites": [["Ag", "4b", 0, 0.227, 0], ["Hg", "2a", 0.4573, 0, 0.4825], ["Sn", "2a", 0.9608, 0, 0.482], ["Te", "2a", 0.3457, 0, 0.7621], ["Se", "2a", 0.8391, 0, 0.7203], ["Se", "4b", 0.3599, 0.2592, 0.2341]], "relaxed_in": "r²SCAN+rVV10", "starting_structure": "a calculated one from the Open Quantum Materials Database"}, "ground_state": {"method": "r²SCAN+rVV10", "program": "dft", "energy_above_hull_meV_per_atom": 33, "band_gap_eV": 0.0, "band_gap_with_spin_orbit_eV": 0.0, "magnetic_order": "none"}, "notes_on_the_results": {"notes": ["In so narrow a gap the coupling may have inverted the bands, which this calculation doesn't check."]}, "run_times": {"this_property": ["HSE06 single point with band energies, 11 runs (8 atoms): from 27 s (32 k-points, bands at 5 k-points) to 57 s (75 k-points, bands at 5 k-points) on 16 vCPUs, summing to 7.2 min.", "HSE06 single point, 3 runs (8 atoms): from 37 s (32 k-points) to 90 s (75 k-points) on 16 vCPUs (AMD EPYC), summing to 2.9 min.", "HSE06+SOC single point with band energies, 3 runs (8 atoms, 45 k-points): from 2.5 min (bands at 1 k-point) to 3.5 min (bands at 5 k-points) on 32 vCPUs (AMD EPYC), summing to 9.4 min.", "Together these used 7.7 vCPU-hours."]}}